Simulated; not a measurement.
{"formula": "Ba8Pt3Au2", "space_group": "C2/m", "property": "orbital make-up of the electronic states", "method": {"name": "r²SCAN, with Löwdin's projections of the states", "program": "our DFT code", "known_error": "In our tests on 61 crystals, our DFT code and VASP agreed within 0.05 eV on a centre and 1 point on a share nine times in ten, but another choice of orbitals often changes a share by 10 to 60% of itself, and typically moves a centre by 0.1 eV, or by 0.3 for an early metal's d and 0.7 for a metal's p."}, "notes": ["Our DFT code projects the states on free atoms' orbitals, made orthogonal by Löwdin's method, and our own script averages over energy, so counts and shares are approximate.", "A shell's centre is the mean energy of the middle 80% of its filled states, over all its element's atoms, and its marks are the means around their 10% and 90% points. Its count includes its share of the bonds, so a formally empty shell has one too.", "Energies are from the Fermi level, and states are counted down to −12 eV, or −17 for Ba 5p. A shell may have gaps between its marks, so its centre is a mean and needn't be a level. Weight in a distant band can pull a mark far out, and the centre too.", "Densities of states are of both spins, and are converged to about 5%, except beside narrow peaks and in dips. Those at the Fermi level are averaged over about 0.1 eV, so beside a steep edge they take in its tail.", "The rest of the states lies in shells that aren't named, such as most elements' outer s, or in no orbital, as between the atoms. Most metals' empty p shells aren't projected on, so their neighbours' counts and shares take in part of that weight.", "The empty d shell of Ba is projected on for the shares, and not for the counts.", "The d shell of Ba is wide enough to take in part of the neighbours' states, so its weight at the Fermi level can be too high.", "These states are calculated without spin–orbit coupling, which would split Au 5d, Ba 5p and Pt 5d."], "values": {"filled_shells": {"Ba 5p": {"electrons_per_atom": 6.0, "centre_eV": -14.25, "lower_mark_eV": -14.5, "upper_mark_eV": -14.0}, "Pt 5d": {"electrons_per_atom": 9.5, "centre_eV": -2.99, "lower_mark_eV": -3.3, "upper_mark_eV": -2.8}, "Au 5d": {"electrons_per_atom": 9.9, "centre_eV": -4.55, "lower_mark_eV": -4.6, "upper_mark_eV": -4.5}}, "states_at_the_fermi_level_per_eV_per_atom": 0.51, "mean_states_per_eV_per_atom_in_ranges_from_the_fermi_level": {"−1.5 to 0 eV": 0.41, "−0.3 to 0 eV": 0.42, "0 to 0.3 eV": 0.77, "0 to 1.5 eV": 1.04}, "shares_at_the_fermi_level_percent": {"Ba 5d": 66, "Pt 5d": 2, "the rest": 31}, "states_at_the_fermi_level_per_eV_per_atom_of_its_element": {"Ba 5d": 0.55, "Pt 5d": 0.035, "Au 5d": 0.016}}, "structure": {"cell": {"a": 16.749, "b": 9.058, "c": 7.79, "beta": 109.49}, "sites": [["Ba", "4i", 0.1081, 0, 0.4165], ["Ba", "4i", 0.3893, 0, 0.5869], ["Ba", "8j", 0.1164, 0.2355, 0.9087], ["Pt", "2a", 0, 0, 0], ["Pt", "4h", 0, 0.2556, 0.5], ["Au", "4i", 0.257, 0, 0.8354]], "relaxed_in": "r²SCAN", "starting_structure": "a calculated one from the Alexandria database"}, "ground_state": {"method": "r²SCAN", "program": "our DFT code", "energy_above_hull_meV_per_atom": 37, "magnetic_order": "none"}, "notes_on_the_results": {"notes": ["Within 1.5 eV of the Fermi level the density of states, per eV and atom and averaged over about 0.1 eV, is highest (1.53) at +1.35 eV. Unaveraged, it is under 0.002, as in a gap or a very light band, from about −2.68 to −1.18 eV."]}, "run_times": {"this_property": ["Our DFT code, r²SCAN single point with density of states, 2 runs (13 atoms, 5×5×5 k-mesh, 9×9×9 k-mesh for the density of states): 98 s to 1.7 min each on 16 vCPUs (AMD EPYC).", "Of these, the runs added for the analysis of the shells (methods run: r²SCAN) used 26 vCPU-minutes.", "Of these, the runs added for the analysis of the Fermi level (methods run: r²SCAN) used 27 vCPU-minutes.", "A calculation may also rest on runs that weren't added for it."]}}